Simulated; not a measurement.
{"formula": "Ti2RhGa", "space_group": "F-43m", "property": "relaxed structure and formation energy", "method": {"name": "r²SCAN", "program": "dft", "known_error": "On alloys and other crystals with few anions or none in our tests, it missed measured formation enthalpies by 0.05 eV per atom and volumes by 1.5% on average. Its competing phases and elements may have used any of our builds. Put on one zero, their energies agreed within 0.13 meV per atom in nine of ten, but about one magnetic run in fifty ended in another state."}, "notes": ["A learned potential took the relaxation's first steps, and DFT finished it. No distortion of lower symmetry was looked for, except any that an order of spins or orbitals brings, so the crystal may be unstable against one.", "The hull is built from a list of measured and predicted phases of these elements, in the same method. Most of those were relaxed by a learned potential and then loosely by DFT, which in a few left the potential's cell as it was.", "In our tests the cohesive energies of 22 transition metals missed by 0.4 eV per atom on average, and a compound carries its elements' errors in proportion.", "The states at the Fermi level are averaged over about 0.1 eV.", "A label such as Ti1 counts that element's sites, in the structure's order.", "The formation energy is relative to ω-Ti (lower in r²SCAN than its usual form), fcc Rh and α-Ga.", "Our list of phases has no other structure of this formula, so none was compared.", "r²SCAN can give a metal moments that are too large, or that the real one lacks, and can choose the wrong order."], "values": {"formation_energy_eV_per_atom": -0.647, "energy_above_hull_meV_per_atom": 54, "cohesive_energy_eV_per_atom": 5.06, "band_gap_eV": 0.0, "states_at_fermi_level_per_eV_per_atom": 0.61, "unenhanced_sommerfeld_coefficient_mJ_per_K2_per_mol_of_atoms": 1.44, "density_g_per_cm3": 7.44, "volume_Å3_per_atom": 14.97, "magnetic_order": "ferromagnetic", "kind_of_order_is_decided_in_this_method": true, "net_moment_μB_per_formula_unit": 2.05, "dimensions_of_bonding": 3, "is_polar": false, "nearest_neighbours_Å": {"Ti–Ga": 2.69, "Ti–Rh": 2.69, "Ti–Ti": 2.69}, "neighbours": {"Ti1": "4 Ti at 2.69 Å, 4 Ga at 2.69 Å and 6 Rh at 3.11 Å", "Ti2": "4 Ti at 2.69 Å, 4 Rh at 2.69 Å and 6 Ga at 3.11 Å", "Rh": "10 Ti (4 at 2.69 and 6 at 3.11 Å) and 4 Ga at 2.69 Å", "Ga": "10 Ti (4 at 2.69 and 6 at 3.11 Å) and 4 Rh at 2.69 Å"}, "lowest_mixture_of_other_formulas": [{"formula": "Ti5Ga3", "space_group": "I4/mcm", "share_of_atoms": 0.429, "formation_energy_eV_per_atom": -0.507, "structure_is_from": "the Materials Project"}, {"formula": "Rh2TiGa", "space_group": "I4/mmm", "share_of_atoms": 0.357, "formation_energy_eV_per_atom": -0.951, "structure_is_from": "OQMD"}, {"formula": "Ti2Rh", "space_group": "I4/mmm", "share_of_atoms": 0.214, "formation_energy_eV_per_atom": -0.667, "structure_is_from": "the Materials Project"}], "energy_above_that_mixture_meV_per_atom": 54}, "structure": {"cell": {"a": 6.21}, "sites": [["Ti", "4a", 0, 0, 0], ["Ti", "4c", 0.25, 0.25, 0.25], ["Rh", "4b", 0.5, 0.5, 0.5], ["Ga", "4d", 0.75, 0.75, 0.75]], "relaxed_in": "r²SCAN", "before_relaxation": {"source": "a calculated one from the Open Quantum Materials Database", "space_group": "F-43m", "cell": {"a": 6.217}, "sites": [["Ti", "4a", 0, 0, 0], ["Ti", "4c", 0.25, 0.25, 0.25], ["Rh", "4b", 0.5, 0.5, 0.5], ["Ga", "4d", 0.75, 0.75, 0.75]]}}, "run_times": {"relaxation_and_ground_state": ["The learned potential PET-MAD, first guess at the structure, which DFT may not use (4 atoms): 12 s on 4 vCPUs (AMD EPYC).", "r²SCAN single point, 9 runs: from 8 s (4 atoms, 8×8×8 k-mesh, light settings) to 1.9 min (16 atoms, 128 k-points, spin-polarised, light settings) on 4 vCPUs (Intel Xeon), summing to 5.6 min.", "r²SCAN single point, 3 runs (spin-polarised): from 18 s to 22 s (both of those: 8 atoms, 864 k-points) on 16 vCPUs (Intel Xeon), summing to 62 s.", "r²SCAN relaxation (4 atoms, 9×9×9 k-mesh, spin-polarised, 5 steps): 19 s on 4 vCPUs (Intel Xeon).", "r²SCAN relaxation, 3 runs (spin-polarised): from 9 s to 23 s (both of those: 8 atoms, 392 k-points, 6 steps) on 16 vCPUs (Intel Xeon), summing to 45 s.", "r²SCAN single point (4 atoms, 8×8×8 k-mesh, spin-polarised, light settings): 16 s on 4 vCPUs (Intel Xeon).", "r²SCAN single point with band energies, 3 runs (4 atoms, 15×15×15 k-mesh, spin-polarised): from 21 s (bands at 16 k-points) to 32 s (bands at 132 k-points) on 4 vCPUs (Intel Xeon), summing to 75 s.", "Together these used 59 vCPU-minutes."]}}